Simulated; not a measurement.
{"formula": "MoCo2", "space_group": "Cmcm", "property": "Bader charges", "method": {"name": "r²SCAN, with Bader's analysis of the density", "program": "our DFT code", "known_error": "In our tests on over 100 crystals, our DFT code's and VASP's mean charges of an element differed by 0.01 e in the median, and by about 0.3 e at most, in perchlorates, where our DFT code's match a calculation with all the electrons."}, "notes": ["Sites are numbered by element in the order of the structure's list, and are given only where an element's atoms differ by 0.05 e or more.", "A Bader charge is not an oxidation state: in a salt it's usually smaller, and in an alloy it also counts how the atoms share the space.", "Our own script averages the atoms' charges, and gives any maximum of the density on a bond between two like atoms of a non-metal or metalloid to those atoms.", "Electrons between the atoms, as in an electride, count as an atom's unless the density has a maximum there.", "The remaining notes are on the crystal's structure and ground state.", "r²SCAN puts the magnetic metals Cr, Fe and Co too low in energy beside many of their compounds, so one that has been made can seem unstable, most of all where that element is among its competing phases.", "r²SCAN can give a metal moments that are too large, or that the real one lacks, and can choose the wrong order."], "caution": "The crystal's structure or ground state is in some doubt; see the notes after the results.", "values": {"mean_charges_e": {"Mo": 0.48, "Co": -0.24}, "charges_of_unlike_sites_e": {"Co1": -0.32, "Co2": -0.16}, "mean_basin_volumes_Å3": {"Mo": 13.6, "Co": 11.6}}, "structure": {"cell": {"a": 2.675, "b": 13.097, "c": 4.199}, "sites": [["Mo", "4c", 0, 0.1089, 0.25], ["Co", "4c", 0, 0.4414, 0.25], ["Co", "4c", 0, 0.7784, 0.25]], "relaxed_in": "r²SCAN", "starting_structure": "a calculated one from the Alexandria database"}, "ground_state": {"method": "r²SCAN", "program": "our DFT code", "energy_above_hull_meV_per_atom": 177, "magnetic_order": "antiferromagnetic"}, "notes_on_the_results": {"notes": ["The remaining notes are on the crystal's structure and ground state.", "Another structure of this formula, one built by analogy with a form of MoFe₂, in space group P6_3/mmc, lies 111 meV per atom below the crystal.", "In its magnetic order, a distortion strains the crystal by up to 0.8% and shifts atoms by up to 0.02 Å, which is averaged out in the structure that is given."]}, "run_times": {"this_property": ["Our DFT code, r²SCAN single point with Bader charges (12 atoms, 640 k-points, spin-polarised): 1.7 min on 16 vCPUs (Intel Xeon)."]}}